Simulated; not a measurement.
{"formula": "C8H8N2O3", "space_group": "P-1", "property": "refractive index and optical absorption", "method": {"name": "r²SCAN+rVV10 by independent particles, moved to HSE06's gap, without excitons, local fields, phonons or spin–orbit coupling", "program": "dft", "known_error": "In our tests on three crystals of molecules or rare-gas atoms the refractive index was 6 to 9% too high, partly because their relaxed cells are denser than the measured ones."}, "notes": ["Local fields, which are strong in a molecule or a molecular ion, would lower the index most along its bonds, and can halve the birefringence, though they hardly changed a carbonate's.", "The onsets rest on HSE06's gap, which is too narrow in such crystals, and leave out excitons, which lower a real edge and so take back much of that error, or reverse it. In our two tests, that gap lay 0.3 and 0.4 eV above the measured edge of absorption.", "Coordinates of k are in the reciprocal axes of the conventional cell.", "The remaining notes are on the crystal's structure and ground state.", "In a crystal of molecules, the gap in r²SCAN+rVV10 was typically 35 to 45% narrower than by G₀W₀ in our tests."], "values": {"refractive_index_at_long_wavelengths": 1.8, "electronic_permittivity": 3.24, "refractive_index_at_589_nm": 1.86, "refractive_index_at_589_nm_by_polarisation": {"at 45° from a": 1.48, "at 16° from c": 1.93, "at 40° from b": 2.12}, "birefringence_at_long_wavelengths": 0.543, "birefringence_at_589_nm": 0.637, "abbe_number": 16, "onset_of_direct_absorption_at_1_per_μm_eV": 4.13, "onset_above_band_gap_eV": 0.2, "onset_of_direct_absorption_at_10_per_μm_eV": 4.16, "direct_absorption_at_589_nm_per_μm": 0, "efficiency_of_an_ideal_solar_cell_0.5_μm_thick_by_direct_absorption_percent": 0.0}, "structure": {"cell": {"a": 4.417, "b": 8.608, "c": 10.603, "alpha": 70.96, "beta": 87.37, "gamma": 89.64}, "sites": [["C", "2i", 0.0113, 0.2345, 0.1542], ["C", "2i", 0.0857, 0.2171, 0.2854], ["C", "2i", 0.135, 0.1331, 0.0867], ["C", "2i", 0.25, 0.5864, 0.7774], ["C", "2i", 0.2899, 0.0996, 0.354], ["C", "2i", 0.3342, 0.0144, 0.1563], ["C", "2i", 0.413, -0.0011, 0.287], ["C", "2i", 0.4766, 0.4578, 0.7729], ["H", "2i", 0.0696, 0.6564, 0.5804], ["H", "2i", 0.0742, 0.1466, -0.0142], ["H", "2i", 0.1723, 0.3672, 0.5921], ["H", "2i", 0.1779, 0.658, 0.3826], ["H", "2i", 0.3023, 0.6032, 0.971], ["H", "2i", 0.3427, 0.0889, 0.4551], ["H", "2i", 0.43, 0.9284, 0.1105], ["H", "2i", 0.4267, 0.0955, 0.6651], ["O", "2i", 0.0006, 0.6893, 0.4282], ["O", "2i", 0.3682, 0.5994, 0.1272], ["O", "2i", 0.4921, 0.4244, 0.6661], ["N", "2i", 0.0807, 0.669, 0.6765], ["N", "2i", 0.1982, 0.6416, 0.8804]], "relaxed_in": "r²SCAN+rVV10", "starting_structure": "a measured one from the Crystallography Open Database"}, "ground_state": {"method": "r²SCAN+rVV10", "program": "dft", "energy_above_hull_meV_per_atom": 156, "magnetic_order": "none"}, "notes_on_the_results": {"notes": ["Every transition is moved up by 0.74 eV, which makes the least direct gap 4.13 eV, as in HSE06. The band gap in HSE06 is 3.93 eV, and without phonons nothing is absorbed between the two.", "The transition across r²SCAN+rVV10's least direct gap, at the zone-boundary point k = (0.5, 0, 0.5), is forbidden or nearly so: its Kane energy 2|p|²/m is under 0.01 eV. The first transition at that point whose mean Kane energy is 1 eV or more lies 0.08 eV higher. But absorption is strong just above that gap, so the transition across the least direct gap doesn't describe the edge.", "Some polarisation reaches 1 per μm at 4.13 eV, and at 4.46 eV all of them do, a spread of 0.33 eV. The first polarisation lies at 45° from a and the last at 45° from a, 85° apart.", "Up to 11 eV, the mean ε₂, smoothed by 0.1 eV, has peaks of 5.1 at 4.3 eV, 1.4 at 5.4 eV, 5.5 at 6.3 eV and 1.5 at 9.0 eV."]}, "run_times": {"this_property": ["HSE06 single point with band energies (42 atoms, 20 k-points, bands at 7 k-points): 42 s on 16 vCPUs (Intel Xeon).", "r²SCAN+rVV10 single point with independent-particle optics (42 atoms, 60 k-points, 30-point k-mesh for the optics, 165 bands, k·p interpolation between the k-points): 22 s on 16 vCPUs (AMD EPYC).", "r²SCAN+rVV10 single point with independent-particle optics (42 atoms, 60 k-points, 1 k-point for the optics, 58 empty bands): 29 s on 16 vCPUs (Intel Xeon).", "Together these used 25 vCPU-minutes."]}}